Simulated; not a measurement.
{"formula": "Ti5SnSb2", "space_group": "I4/mcm", "property": "Mössbauer parameters", "of": {"nucleus": "121Sb"}, "method": {"name": "r²SCAN", "program": "dft", "known_error": "In our tests its isomer shifts missed 16 measured ones by 0.5 mm/s on average, and its quadrupole couplings missed 83 measured ones of various elements, three of them Sb's, by 10% in the median."}, "notes": ["The parameters are for atoms at rest. Velocities are for the γ ray of 37.13 keV. The coupling is eQVzz, for the ground level's tabulated quadrupole moment Q of −543 mb (Stone, IAEA, INDC(NDS)-0833, 2021).", "The hyperfine field rests on the calculated magnetic order, leaves out its orbital and dipolar parts, and isn't given as a value. At Sb in Pd₂MnSb it was 15% too large (Phys. Rev. C 13, OSTI 7362589).", "The isomer shift is against InSb, from the density at the nucleus by a straight line that is fitted to the measured shifts of 16 sites. In our tests that line put InSb itself at +0.47 mm/s, and not at zero. How well it ranks similar crystals hasn't been tested.", "Spin–orbit coupling is left out, which can move the gradients at and beside Sn and Sb. In our tests it moved some heavy elements' by next to nothing, and Bi's in Bi₂Se₃ by over half.", "The gradients are those of the magnetic state, whose order, uneven filling of the orbitals or slight distortion can give a site a gradient or an asymmetry that the structure's symmetry forbids."], "caution": "The crystal's structure or ground state is in some doubt; see the notes after the results.", "values": {"sites": {"Sb": {"isomer_shift_mm_per_s": 2.28, "quadrupole_coupling_mm_per_s": -6.23, "Vzz_1e21_V_per_m2": 14.2, "asymmetry": 0.51, "Vzz_axis": "along c", "contact_hyperfine_field_T": null}}}, "structure": {"cell": {"a": 10.507, "c": 5.411}, "sites": [["Ti", "4b", 0, 0.5, 0.25], ["Ti", "16k", 0.0777, 0.2289, 0], ["Sn", "4a", 0, 0, 0.25], ["Sb", "8h", 0.1635, 0.6635, 0]], "relaxed_in": "r²SCAN", "starting_structure": "a calculated one, made by putting other elements into a structure from the Materials Project or the Crystallography Open Database and relaxing it with the learned potential PET-OMat"}, "ground_state": {"method": "r²SCAN", "program": "dft", "energy_above_hull_meV_per_atom": 0, "magnetic_order": "ferromagnetic", "kind_of_order_is_decided_in_this_method": false}, "notes_on_the_results": {"notes": ["At Sb the calculation gives a contact hyperfine field of −1.7 T, counted as positive along the crystal's net spin moment.", "By Löwdin's projections, Sb's valence shell holds 1.52 s and 3.86 p electrons, of which the p orbital along the axis of Vzz holds 1.24 electrons, and the two across it 1.31 each on average. These counts move charge from anions to cations, so they compare only between sites with like neighbours, and to about 0.03 electron. In our tests an imbalance of under 0.2 electron followed the gradient poorly. In a few test crystals an s electron was worth about −19 mm/s of shift, and a p electron +1.", "The remaining notes are on the crystal's structure and ground state.", "The magnetic order is undecided, since the lowest states are too close to rank with confidence. DFT often gives a metal weak moments that the real one lacks, so this one's may not be real."]}, "run_times": {"this_property": ["r²SCAN single point with electric field gradients, 2 runs (16 atoms, spin-polarised): 40 s (320 k-points) and 96 s (648 k-points) on 16 vCPUs (AMD EPYC).", "r²SCAN single point (16 atoms, 320 k-points, spin-polarised): 70 s on 16 vCPUs (AMD EPYC).", "Together these used 55 vCPU-minutes."]}}